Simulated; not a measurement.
{"material": "amorphous Hf₆₄Zr₃₆ oxide", "nominal_atomic_percent": {"Hf": 21.33, "O": 66.67, "Zr": 12.0}, "how_its_cells_were_made": "The learned potential PET-MAD-S 1.6 cooled 6 melts of about 100 atoms (starting temperature 4300 to 4500 K) at 95 to 290 K/ps, with its pressure corrected to DFT's, to 45% of their starting temperature, and then to 300 K in a few ps. VASP, in r²SCAN+rVV10 without spin, then relaxed each glass's atoms and volume at 0 K. Springs kept the hot anions from pairing. So fast a quench leaves more disorder than a real glass has, and the composition may really crystallise or unmix.", "cells": 6, "density": {"method": "The volume that VASP's r²SCAN+rVV10 gave after the learned potential's quench.", "known_error": "It was 4% from the measured density (root mean square) in 45 oxide glasses and dense films.", "g_per_cm3": 8.02}, "thermal_conductivity": {"method": "Calculated by the harmonic theory of Allen and Feldman, in r²SCAN+rVV10 without spin, by our plane-wave PAW DFT code. That relaxed each cell's atoms again at its volume, to 0.003 eV/Å, and found its force constants by perturbation theory, at 500 eV and Γ. They were interpolated to 4×4×4 wavevectors, with the long-ranged forces of the Born charges. A mode's diffusivity sums its couplings to the others by the heat flux, and we gave that sum's delta function a Gaussian's standard deviation of 1.1 to 1.2 meV, which is four spacings of the lower half of the modes. The modes have Bose–Einstein statistics, and the structure is frozen at every temperature. Anharmonicity, the long free paths of sound waves, any electrons' heat and a film's interfaces are left out.", "known_error": "It usually reads low, and it failed its check on films. For about 55 bulk oxide glasses at room temperature, it gave a median 0.8 of the measured value, and 0.65 to 1.1 for eight in ten. About a quarter of those were measured as diffusivities, which we multiplied by our own heat capacities. For 19 oxide and nitride films the median was 0.8 too, but that range was 0.5 to 1.6, and it predicted the changes between one laboratory's films no better than assuming none. In–Zn and In–Ga–Zn oxides read 0.45 to 0.75, and no oxide of Hf or Zr could be checked. Other temperatures are nearly unchecked, and the cold values can be much lower still, as Si₃N₄'s was at 100 K.", "numerical_tests": "In tests on three to fourteen oxide cells each, other k-points, a higher cutoff or HSE06 moved the value at 300 K by under 2%. Twice the atoms moved Al₂O₃'s by 2%, and SiO₂'s by −1 ± 8%. VASP's force constants, with our own sum, agreed within 3% in two cells.", "cautions": ["Some of these results are doubtful; see the notes after them."], "at_300_k_w_per_m_k": 0.893, "its_standard_error_over_the_cells": 0.01, "by_cell_at_300_k_w_per_m_k": {"1": 0.885, "2": 0.837, "3": 0.911, "4": 0.914, "5": 0.92, "6": 0.889}, "thermal_diffusivity_at_300_k_mm2_per_s": 0.351, "by_temperature_w_per_m_k": {"100 K": 0.43, "150 K": 0.603, "200 K": 0.733, "250 K": 0.826, "300 K": 0.893, "400 K": 0.976, "500 K": 1.02, "600 K": 1.05}, "notes_on_the_results": {"cautions": ["In cells 1 and 2, some interpolated modes away from Γ are imaginary, and are left out."]}}, "minimum_thermal_conductivity": {"method": "Cahill and Pohl's formula, for comparison, with the speeds of sound from Voigt's averages of VASP's r²SCAN+rVV10 elastic constants. For those a learned potential proposed how the ions follow a strain.", "known_error": "For about 75 oxides and nitrides, the value at 300 K was a median 1.0 times the measured one, and 0.7 to 1.6 for eight in ten. Such cells' Young's moduli average about a fifth under the measured ones, so the speeds are probably a tenth low.", "longitudinal_and_transverse_speeds_km_per_s": [5.13, 2.64], "at_300_k_w_per_m_k": 0.96, "at_high_temperature_w_per_m_k": 1.1}, "thermodynamics": {"method": "Our harmonic sums over the same r²SCAN+rVV10 modes of our DFT code, at constant volume.", "known_error": "They weren't checked against measurements. They leave out anharmonicity, expansion, the glass transition and the configurational entropy.", "heat_capacity_j_per_g_k": {"100 K": 0.13, "150 K": 0.197, "200 K": 0.25, "250 K": 0.289, "300 K": 0.317, "400 K": 0.353, "500 K": 0.374, "600 K": 0.386}, "vibrational_entropy_at_300_k_j_per_k_and_mole_of_atoms": 19.8, "zero_point_energy_mev_per_atom": 67.5}, "vibrations": {"method": "Our sums over the same harmonic r²SCAN+rVV10 modes and Allen–Feldman diffusivities of our DFT code, with the cells pooled. A participation ratio is 1 where all atoms share a mode's energy equally.", "known_error": "They weren't checked against measurements. In four cells of various glasses, VASP's wavenumbers agreed within about 5 cm⁻¹ (root mean square). So small a cell describes the lowest band poorly, and overstates a localised mode's participation ratio.", "columns": ["per cent of the modes", "their mean diffusivity in mm²/s", "per cent of the conductivity at 300 K", "their mean participation ratio at Γ", "per cent of the infrared intensity at Γ, by the Born charges of every cell"], "by_wavenumber_per_cm": {"0 to 50": [1.6, 0.936, 5.5, 0.2, 0.1], "50 to 100": [7.4, 0.492, 13.5, 0.23, 0.8], "100 to 150": [9.8, 0.406, 14.4, 0.26, 1.4], "150 to 200": [8.8, 0.373, 11.6, 0.33, 3.4], "200 to 250": [8.6, 0.312, 9.1, 0.37, 7.3], "250 to 300": [7.9, 0.286, 7.3, 0.37, 11.3], "300 to 350": [7.1, 0.295, 6.4, 0.37, 16.3], "350 to 400": [7.1, 0.318, 6.5, 0.36, 15.6], "400 to 450": [7.4, 0.335, 6.6, 0.35, 12.3], "450 to 500": [7.3, 0.311, 5.7, 0.34, 10.0], "500 to 550": [6.5, 0.291, 4.3, 0.31, 7.3], "550 to 600": [5.7, 0.275, 3.3, 0.29, 4.8], "600 to 650": [3.8, 0.279, 2.0, 0.27, 3.1], "650 to 700": [3.3, 0.297, 1.6, 0.29, 1.6], "700 to 750": [3.6, 0.256, 1.4, 0.24, 1.7], "750 to 800": [2.7, 0.167, 0.6, 0.15, 1.3], "800 to 850": [1.2, 0.109, 0.2, 0.07, 1.2], "850 to 900": [0.3, 0.1, 0.0, 0.02, 0.4], "900 to 950": [0.1, 0.027, 0.0, 0.03, 0.1]}}, "dielectric_response": {"method": "Perturbation theory in r²SCAN+rVV10 by our DFT code, on a shifted 2×2×2 mesh, with the ions' part from the harmonic modes at Γ. One soft mode can dominate that part in a cell, so these are medians over every cell.", "known_error": "These weren't themselves checked against measurements. In 356 oxide cells both constants were a median 2% above those of a method in VASP, whose static constant erred by about 25% against measured oxides. That one was 1.6 to 1.8 times too high for five of nine films with much La or Zr, and only 0.4 to 0.6 of the four highest measured constants, those of Nb₂O₅, SrTa₂O₆, LaLuO₃ and a bismuth borate.", "electronic_dielectric_constant": 4.54, "static_dielectric_constant": 22.2, "mean_born_charges_e": {"Hf": 5.07, "O": -2.54, "Zr": 5.15}}, "notes_on_the_results": {"remarks": ["2 of the 6 melts showed Bragg peaks at first, and ended amorphous only when cooled again, faster."]}, "run_times": ["r²SCAN+rVV10 relaxation, perturbation theory with a field and Allen–Feldman sums in our DFT code, 6 runs (99 to 102 atoms): 743 to 892 s each on 16 vCPUs (AMD EPYC)."]}